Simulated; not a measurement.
{"formula": "NaAgCd2Cl6", "space_group": "C2/c", "property": "electric field gradients and quadrupole couplings", "method": {"name": "r²SCAN+rVV10", "program": "dft", "known_error": "In our tests on 74 crystals, 83 quadrupole couplings of various elements lay typically 10% from the measured ones, and within 25% four times in five, though small ones can be far off."}, "notes": ["The gradients are for atoms at rest. Vzz is the tensor's principal value of largest size. A coupling is the size of eQVzz/h, for the isotope's tabulated quadrupole moment Q (Stone, IAEA, INDC(NDS)-0833, 2021). A site's number counts its element's sites in the structure's order.", "The remaining notes are on the crystal's structure and ground state.", "r²SCAN+rVV10 puts Cu's and Ag's filled d levels too high, so such a compound's gap is typically 1 to 2 eV too narrow, and can close."], "caution": "Some of these results are doubtful; see the notes after them.", "values": {"sites": {"Na": {"Vzz_1e21_V_per_m2": -0.23, "asymmetry": 0.7, "isotope": "23Na", "quadrupole_coupling_size_MHz": 0.59, "highest_NQR_line_MHz": 0.318}, "Ag": {"Vzz_1e21_V_per_m2": 2.38, "asymmetry": 0.74}, "Cd": {"Vzz_1e21_V_per_m2": -8.31, "asymmetry": 0.82}, "Cl1": {"Vzz_1e21_V_per_m2": 11.4, "asymmetry": 0.31, "Vzz_axis": "towards a neighbouring Cd", "isotope": "35Cl", "quadrupole_coupling_size_MHz": 22.5, "highest_NQR_line_MHz": 11.4}, "Cl2": {"Vzz_1e21_V_per_m2": 11.4, "asymmetry": 0.35, "Vzz_axis": "towards a neighbouring Cd", "isotope": "35Cl", "quadrupole_coupling_size_MHz": 22.5, "highest_NQR_line_MHz": 11.5}, "Cl3": {"Vzz_1e21_V_per_m2": -10.3, "asymmetry": 0.62, "Vzz_axis": "at 90° to its shortest bond (to Cd)", "isotope": "35Cl", "quadrupole_coupling_size_MHz": 20.3, "highest_NQR_line_MHz": 10.8}}}, "structure": {"cell": {"a": 13.115, "b": 11.487, "c": 6.892, "beta": 96.64}, "sites": [["Na", "4e", 0, 0.2327, 0.25], ["Ag", "4e", 0, 0.5895, 0.25], ["Cd", "8f", 0.2049, 0.1007, 0.7623], ["Cl", "8f", 0.1132, 0.4123, 0.1113], ["Cl", "8f", 0.1283, 0.269, 0.5894], ["Cl", "8f", 0.1298, 0.0779, 0.0873]], "relaxed_in": "r²SCAN+rVV10", "starting_structure": "a calculated one from the Alexandria database"}, "ground_state": {"method": "r²SCAN+rVV10", "program": "dft", "energy_above_hull_meV_per_atom": 70, "magnetic_order": "none"}, "notes_on_the_results": {"notes": ["By Löwdin's projections, Cl1's p orbital along the axis of Vzz holds 1.80 electrons, and the two across it 1.94 each on average; Cl2's p orbital along the axis of Vzz holds 1.79 electrons, and the two across it 1.94 each on average; Cl3's p orbital along the axis of Vzz holds 1.98 electrons, and the two across it 1.86 each on average. These counts move charge from anions to cations, so they compare only between sites with like neighbours, and to about 0.03 electron. In our tests an imbalance of under 0.2 electron followed the gradient poorly.", "Where the asymmetry is near 1, Vzz's sign and axis say little."]}, "run_times": {"this_property": ["r²SCAN+rVV10 single point with electric field gradients (20 atoms, 90 k-points): 19 s on 16 vCPUs (Intel Xeon).", "r²SCAN+rVV10 single point (20 atoms, 90 k-points): 29 s on 16 vCPUs (Intel Xeon).", "Together these used 13 vCPU-minutes."]}}